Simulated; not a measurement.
{"formula": "TmCuB5O10", "space_group": "Ibam", "property": "electronic permittivity and Born charges", "method": {"name": "HSE06 perturbation theory, with the ions held, on the structure from r²SCAN, in its magnetic order and averaged over that order's domains", "program": "our DFT code", "known_error": "In our tests of HSE06 on 15 magnetic insulators, beside four in which it gave no value or didn't finish, the electronic permittivity was typically 6% from the measured one, and no crystal's mean error was much over 10%, except in two compounds of Eu, whose values were 20 and 51% too high, but no tested crystal had 4f in the core."}, "notes": ["The indices and the reflectance, at normal incidence, hold well below the gap and above the vibrations, and the polarisability is by Clausius and Mossotti's relation. A single permittivity is a mean over directions, and the single index and the reflectance follow from the mean electronic permittivity. The principal indices are listed lowest first, and the birefringence is their spread.", "Tensors have x along a and y in the plane of a and b, and a Born tensor is that of the atom at its site's listed position, with a row for each direction of the field. An element's sites are numbered in the structure's order.", "The structure's stability wasn't tested in HSE06.", "The remaining notes are on the crystal's structure and ground state.", "Tm is calculated as trivalent, with its 4f electrons held in the core, so their moment and levels are left out. Its PAW file is pslibrary's, regenerated with an added f projector that was set by agreement with VASP.", "Tm's empty 4f level may really lie below the conduction band, and narrow the gap.", "r²SCAN can choose the wrong magnetic order, or give one to a crystal that really has none."], "caution": "The crystal's structure or ground state is in some doubt; see the notes after the results.", "values": {"electronic_permittivity": 2.97, "refractive_index": 1.72, "principal_refractive_indices": [1.635, 1.765, 1.768], "birefringence": 0.133, "reflectance_below_the_gap": 0.071, "electronic_polarisability_Å3_per_formula_unit": 15.6, "electronic_permittivity_tensor": [[2.67, 0, 0], [0, 3.13, 0], [0, 0, 3.12]], "born_charges_e": [{"site": "Tm", "mean": 3.88, "tensor": [[3.73, 0, 0], [0, 3.45, 0], [0, 0, 4.47]]}, {"site": "Cu", "mean": 2.01, "tensor": [[1.71, 0.05, 0], [-0.04, 2.42, 0], [0, 0, 1.91]]}, {"site": "B1", "mean": 2.76, "tensor": [[2.69, 0, 0], [0, 2.7, 0], [0, 0, 2.91]]}, {"site": "B2", "mean": 2.33, "tensor": [[1.19, 0.6, -0.14], [0.57, 2.95, 0.21], [-0.05, 0.05, 2.84]]}, {"site": "O1", "mean": -1.68, "tensor": [[-0.98, -0.32, 0], [-0.31, -1.33, 0], [0, 0, -2.73]]}, {"site": "O2", "mean": -1.79, "tensor": [[-1.13, -0.48, 0.04], [-0.43, -2.54, 0.22], [0.04, 0.17, -1.7]]}, {"site": "O3", "mean": -1.87, "tensor": [[-1.61, 0.07, 0.12], [-0.02, -1.89, -0.96], [0.06, -0.88, -2.1]]}]}, "structure": {"cell": {"a": 6.164, "b": 8.478, "c": 12.6}, "sites": [["Tm", "4a", 0, 0, 0.25], ["Cu", "4c", 0, 0, 0], ["B", "4b", 0.5, 0, 0.25], ["B", "16k", 0.1175, 0.308, 0.0992], ["O", "8j", 0.1486, 0.3751, 0], ["O", "16k", 0.0639, 0.1556, 0.1119], ["O", "16k", 0.1513, 0.4052, 0.1863]], "relaxed_in": "r²SCAN", "starting_structure": "a measured one from the Crystallography Open Database"}, "ground_state": {"method": "r²SCAN", "program": "our DFT code", "energy_above_hull_meV_per_atom": 22, "magnetic_order_without_4f_moments": "ferromagnetic", "kind_of_order_is_decided_in_this_method": false}, "notes_on_the_results": {"notes": ["The remaining notes are on the crystal's structure and ground state.", "The crystal's relaxation began in space group Iba2 with 34 atoms in the primitive cell, and ended within 0.03 Å of the higher symmetry of space group Ibam.", "The magnetic order is undecided, since the lowest states are too close to rank with confidence.", "The gap depends on the order: in r²SCAN and on the same k-points, another state, with opposed spins and no net moment, has a gap that is 0.12 eV wider.", "Without a U, the gap in r²SCAN of a compound with moments on an open d shell can be several times too narrow."]}, "run_times": {"this_property": ["Our DFT code, HSE06 single point (34 atoms, 16 k-points, spin-polarised): 3.2 min on 16 vCPUs (AMD EPYC).", "Our DFT code, HSE06 DFPT permittivity and Born charges with their ground state (34 atoms, 16 k-points, spin-polarised): 16 min on 32 vCPUs (AMD EPYC).", "Together these used 9.6 vCPU-hours."]}}